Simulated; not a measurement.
{"formula": "CaMgO2", "space_group": "Pmmn", "property": "dielectric response", "method": {"name": "r²SCAN perturbation theory, at 0 K", "program": "dft", "known_error": "In our tests against measurements, in r²SCAN, electronic permittivities of main-group and closed-shell compounds were typically 4% too high (65 crystals), and static ones from 20 to 40 were 16% off (20, mostly measured at room temperature)."}, "notes": ["The indices and the reflectance, at normal incidence, hold well below the gap and above the vibrations, and the polarisability is by Clausius and Mossotti's relation. A single permittivity is a mean over directions, and the single index and the reflectance follow from the mean electronic permittivity. The principal indices are listed lowest first, and the birefringence is their spread.", "Tensors have x along a and y in the plane of a and b, and a Born tensor is that of the atom at its site's listed position, with a row for each direction of the field. An element's sites are numbered in the structure's order.", "The listed frequencies are harmonic, at Γ and transverse, with each degenerate set given once. Stability away from Γ wasn't calculated.", "The remaining notes are on the crystal's structure and ground state.", "The gap in r²SCAN is typically 20 to 30% too narrow, by our tests."], "structure": {"origin_choice": 2, "cell": {"a": 3.148, "b": 4.598, "c": 6.398}, "sites": [["Ca", "2a", 0.25, 0.25, 0.1347], ["Mg", "2a", 0.25, 0.25, 0.6162], ["O", "2b", 0.25, 0.75, 0.147], ["O", "2b", 0.25, 0.75, 0.6022]], "relaxed_in": "r²SCAN", "starting_structure": "a calculated one from the Open Quantum Materials Database"}, "values": {"static_permittivity": 27.0, "electronic_permittivity": 3.37, "ionic_permittivity": 23.6, "refractive_index": 1.84, "principal_refractive_indices": [1.827, 1.833, 1.848], "birefringence": 0.021, "reflectance_below_the_gap": 0.087, "electronic_polarisability_Å3_per_formula_unit": 4.88, "static_permittivity_tensor": [[12.9, 0, 0], [0, 56.0, 0], [0, 0, 12.0]], "electronic_permittivity_tensor": [[3.34, 0, 0], [0, 3.42, 0], [0, 0, 3.36]], "born_charges_e": [{"site": "Ca", "mean": 2.32, "tensor": [[2.28, 0, 0], [0, 2.39, 0], [0, 0, 2.3]]}, {"site": "Mg", "mean": 2.07, "tensor": [[2.05, 0, 0], [0, 2.05, 0], [0, 0, 2.1]]}, {"site": "O1", "mean": -2.23, "tensor": [[-2.15, 0, 0], [0, -2.4, 0], [0, 0, -2.15]]}, {"site": "O2", "mean": -2.16, "tensor": [[-2.18, 0, 0], [0, -2.04, 0], [0, 0, -2.25]]}], "infrared_active_frequencies_cm-1": [102, 214, 263, 268, 327, 363, 400, 432, 546], "permittivity_that_each_adds": [16.6, 0.0, 2.13, 0.17, 2.78, 0.02, 1.04, 0.78, 0.09], "other_optical_frequencies_cm-1": [178, 191, 230, 246, 280, 283, 351, 383, 406, 418, 481, 541], "highest_polar_longitudinal_frequency_cm-1": 656}, "ground_state": {"method": "r²SCAN", "program": "dft", "energy_above_hull_meV_per_atom": 95, "magnetic_order": "none"}, "notes_on_the_results": {"notes": ["Of the 23.6 that the ions add to the mean permittivity, 16.6 comes from the vibration at 102 cm⁻¹ (kinetic energy 59% O and 41% Mg), 2.78 from that at 327 cm⁻¹ (68% O and 24% Ca) and 2.13 from that at 263 cm⁻¹ (83% O and 13% Ca). The polar vibrations' mean frequency, weighted by what each adds and taken over inverse squares, is 120 cm⁻¹.", "The lowest optical vibration's kinetic energy is 59% O and 41% Mg, and the highest one's 80% O and 17% Mg.", "The structure's symmetry forbids piezoelectricity."]}, "run_times": {"this_property": ["r²SCAN DFPT Γ-point phonons, permittivity and Born charges with their ground state (8 atoms, 96 k-points, further k-points of its own for the field's response): 12 s on 16 vCPUs (AMD EPYC)."]}}